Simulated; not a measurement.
{"formula": "Ca3ScAg4", "space_group": "P4/mmm", "property": "optical response and colour of a metal", "method": {"name": "r²SCAN", "program": "dft", "known_error": "In our tests on 21 metals, its reflectance near 633 nm missed the measured one by 4 percentage points in the median, but by 19 to 28 in copper, TiN and AuAl₂, and in an earlier test by 38 in VN."}, "notes": ["The spectrum is that of independent particles, without local fields or spin–orbit coupling. The free electrons' damping isn't calculated, but taken as 0.1 eV. The transitions between bands are smeared by 0.1 eV, and their lifetimes, which would smooth peaks and dips, are left out.", "A reflectance is a flat surface's at normal incidence, and the colour is that of its mirror reflection in daylight. They and ε are means over polarisations. The film is free-standing and has that mean ε, and the sunlight is AM1.5G. The sphere is far smaller than the wavelength, and a value for a range is a mean over photon energy.", "r²SCAN puts the filled d bands of Ag too high, so any transitions from them begin too low, in a true metal by some tenths of an eV.", "The lowest plasmon is taken as the first energy at which ε₁ rises through zero with an ε₂ under 2, or under 5 if that zero is sharp. The strongest peak of energy loss can lie far higher. Over 8 eV ε₁ often grazes zero, so the plasmon can be many eV wide, and another zero could have counted. Its energy hasn't been tested against measurement."], "values": {"unscreened_plasma_energy_of_free_electrons_eV": 5.41, "least_unscreened_plasma_energy_over_polarisations_eV": 5.1, "polarisation_of_plasmon_and_onset": "none, as they are those of the mean ε", "lowest_plasmon_eV": 10.45, "interband_onset_eV": null, "reflectance_percent": {"450 nm": 47, "550 nm": 60, "633 nm": 66, "650 nm": 65}, "permittivity_at_633_nm": {"ε1": -8.2, "ε2": 8.3}, "interband_ε2": {"0.5 eV": 54, "0.75 eV": 19, "1 eV": 10, "1.25 eV": 7.4, "1.5 eV": 7.1, "2 eV": 7.4, "3 eV": 4.2, "5 eV": 3.8}, "plasmonic_quality_−ε1/ε2_at_633_nm": 0.99, "colour_CIELAB": {"L*": 82, "a*": 0, "b*": 12, "C*": 12}, "sunlight_absorbed_by_an_opaque_piece_percent": 32, "daylight_through_a_10_nm_film_percent": 50, "width_of_hyperbolic_range_eV": 0.0, "absorption_of_a_small_sphere_in_water_um2_per_um3": {"400 to 700 nm": 44, "700 to 1350 nm": 7.5}, "mean_interband_ε2_from_800_to_2500_nm": 16}, "structure": {"cell": {"a": 3.589, "c": 14.655}, "sites": [["Ca", "1a", 0, 0, 0], ["Ca", "2g", 0, 0, 0.2599], ["Sc", "1b", 0, 0, 0.5], ["Ag", "2h", 0.5, 0.5, 0.1284], ["Ag", "2h", 0.5, 0.5, 0.3975]], "relaxed_in": "r²SCAN", "starting_structure": "a calculated one from the Alexandria database"}, "ground_state": {"method": "r²SCAN", "program": "dft", "energy_above_hull_meV_per_atom": 33, "magnetic_order": "none"}, "notes_on_the_results": {"notes": ["The free electrons' plasma energy is 5.41 eV (5.6 across c and 5.1 along c). The mean ε₁ first rises through zero at 3.68 eV, but with an ε₂ of 3.7 that is too damped to count as a plasmon. With such a loss a zero counts only if its width is under a fifth of its energy, and this one's width is 2.22 eV. The lowest zero that is sharp, or has little loss, is the plasmon at 10.45 eV.", "Up to 8 eV, the mean ε₂ of the transitions between bands has local peaks of 10 at 1.7 eV, 4.9 at 4.6 eV and 4.8 at 6.2 eV. It is already over 1 at 0.3 eV, the lowest energy that is looked at, so no onset is given. A clear window, in which it stays under 1 just above the plasmon, is looked for only where the plasmon lies under 5 eV.", "Between 0.5 and 5 eV, a small sphere of it in water absorbs with its most prominent peak at 3.08 eV, where its cross-section for each volume is 67 μm² per μm³ and ε is −1.9 + 3.7i for the polarisation that absorbs most. The sphere's plasmon needs ε₁ near −3.5 and a small ε₂.", "From 4.71 eV to 5.10 eV, ε₁ is negative for one polarisation and positive for another, and that is the widest of several such stretches. But to count as hyperbolic it has to be larger in size than ε₂ in both, and no such range is 0.05 eV wide. Within that stretch it comes nearest at 4.92 eV, where ε is −0.69 + 4.2i across c and 0.76 + 3.9i along c."]}, "run_times": {"this_property": ["r²SCAN single point with independent-particle optics (8 atoms, 288 k-points, 136 bands, k·p interpolation between the k-points): 74 s on 4 vCPUs (AMD EPYC)."]}}